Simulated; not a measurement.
{"formula": "K3PbNp3S8", "space_group": "R-3m", "property": "band gap", "method": {"name": "HSE06, without phonons or spin–orbit coupling", "program": "The DFT code, with its own PAW data", "known_error": "We have no test on such magnets, and in our tests on four magnetic dioxides of actinides HSE06 missed the measured gap by 0.3 eV on average."}, "notes": ["Spin–orbit coupling, which is left out, may narrow or close this gap.", "In our tests on 186 insulators with lead, it took 0.3 eV off the gap in the median, and up to 1.4.", "HSE06 with spin–orbit coupling isn't set up here for magnets.", "The remaining notes are on the crystal's structure and ground state.", "A partly filled 5f shell has several states in r²SCAN, and a calculation can end in one that is up to 0.1 eV per atom above the lowest, with another gap and another ranking of the magnetic orders.", "The ground state's moments on neptunium are the spins alone, without the orbital moments that spin–orbit coupling brings. The real moments on neptunium, and their order, may be quite different, or they may vanish.", "r²SCAN puts the filled 5f levels of neptunium too high and the empty ones too low, which can close a gap, and then makes its magnetic order unreliable.", "r²SCAN+rVV10 can give a metal moments that are too large, or that the real one lacks, and can choose the wrong order."], "caution": "The crystal's structure or ground state is in some doubt; see the notes after the results.", "structure": {"cell": {"a": 8.213, "c": 21.608}, "sites": [["K", "9d", 0.5, 0, 0.5], ["Pb", "3a", 0, 0, 0], ["Np", "9e", 0.5, 0, 0], ["S", "6c", 0, 0, 0.2644], ["S", "18h", 0.1555, 0.8445, 0.5988]], "relaxed_in": "r²SCAN+rVV10", "starting_structure": "a calculated one from the Alexandria database"}, "values": {"band_gap_eV": 0.94, "gap_type": null, "least_direct_gap_eV": null, "band_gap_with_spin_orbit_eV": null}, "ground_state": {"method": "r²SCAN+rVV10", "program": "dft", "energy_above_hull_meV_per_atom": 38, "band_gap_eV": 0.0, "band_gap_with_spin_orbit_eV": 0.0, "magnetic_order": "ferromagnetic", "kind_of_order_is_decided_in_this_method": false}, "notes_on_the_results": {"notes": ["By itself the majority spin has a gap of 0.94 eV, and the minority spin one of 2.80.", "The band edges were sought over the whole zone, but the least direct gap wasn't.", "HSE06's state is the lowest that the DFT code found in a search among other orbitals, spin states and valences, in the ground state's cell and magnetic order.", "It lies 38 meV per atom below the state that HSE06 reaches without a search, which has no gap.", "Atoms of Np whose moments are alike in size in r²SCAN+rVV10, at about 3.20 μB, have from 3.13 to 3.69 μB in it.", "Its electrons have less symmetry than the structure, which wasn't relaxed in that state.", "A distortion would probably widen the gap.", "The search can miss a lower state, and doesn't try orders of the charges or orbitals that need a larger cell.", "The gap is from a k-mesh of 50 points, and changes by under 1% on one of 147.", "The structure was relaxed as a metal's, since r²SCAN+rVV10 leaves it no gap.", "The remaining notes are on the crystal's structure and ground state.", "The magnetic order is undecided, since the lowest states are too close to rank with confidence.", "The gap depends on the order: in r²SCAN+rVV10 and on the same k-points, another state, with opposed spins and no net moment, has a gap of 0.38 eV."]}, "run_times": {"this_property": ["HSE06 single point (15 atoms, 50 k-points, spin-polarised): 1.9 min on 16 vCPUs (Intel Xeon).", "HSE06 search for a lower state of the electrons (15 atoms, 50 k-points, spin-polarised): 31 min on 16 vCPUs (Intel Xeon).", "HSE06 single point with a search for the band edges (15 atoms, 50 k-points, spin-polarised): 2.4 min on 16 vCPUs (Intel Xeon).", "HSE06 single point with a search for the band edges, on a denser k-mesh (15 atoms, 147 k-points, spin-polarised): 5.8 min on 16 vCPUs (Intel Xeon).", "Together these used 11 vCPU-hours."]}}